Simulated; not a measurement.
{"formula": "Pd2Cu2Ag7", "space_group": "C2/m", "property": "relaxed structure and formation energy", "method": {"name": "r²SCAN", "program": "dft", "known_error": "On alloys and other crystals with few anions or none in our tests, it missed measured formation enthalpies by 0.05 eV per atom and volumes by 1.5% on average. Its competing phases and elements may have used any of our builds. Put on one zero, their energies agreed within 0.13 meV per atom in nine of ten, but about one magnetic run in fifty ended in another state."}, "notes": ["A learned potential took the relaxation's first steps, and DFT finished it. No distortion of lower symmetry was looked for, except any that an order of spins or orbitals brings, so the crystal may be unstable against one.", "The hull is built from a list of measured and predicted phases of these elements, in the same method. Most of those were relaxed by a learned potential and then loosely by DFT, which in a few left the potential's cell as it was.", "In our tests the cohesive energies of 22 transition metals missed by 0.4 eV per atom on average, and a compound carries its elements' errors in proportion.", "The states at the Fermi level are averaged over about 0.1 eV.", "A label such as Ag1 counts that element's sites, in the structure's order.", "The formation energy is relative to fcc Pd (ferromagnetic in r²SCAN, unlike the real metal; the moments lower that metal by about 10 meV per Pd atom), fcc Cu and fcc Ag.", "Our list of phases has no other structure of this formula, so none was compared."], "structure": {"cell": {"a": 7.15, "b": 7.625, "c": 6.759, "beta": 103.3}, "sites": [["Pd", "4i", 0.4051, 0, 0.6568], ["Cu", "4g", 0, 0.3295, 0], ["Ag", "2c", 0, 0, 0.5], ["Ag", "4i", 0.1564, 0, 0.9193], ["Ag", "8j", 0.2367, 0.3114, 0.7037]], "relaxed_in": "r²SCAN", "before_relaxation": {"source": "a calculated one from the Alexandria database", "space_group": "C2/m", "cell": {"a": 7.269, "b": 7.73, "c": 6.826, "beta": 102.89}, "sites": [["Pd", "4i", 0.4035, 0, 0.6563], ["Cu", "4g", 0, 0.3289, 0], ["Ag", "2c", 0, 0, 0.5], ["Ag", "4i", 0.1574, 0, 0.9203], ["Ag", "8j", 0.234, 0.3111, 0.7038]]}}, "values": {"formation_energy_eV_per_atom": 0.04, "energy_above_hull_meV_per_atom": 103, "cohesive_energy_eV_per_atom": 3.24, "band_gap_eV": 0.0, "states_at_fermi_level_per_eV_per_atom": 0.27, "unenhanced_sommerfeld_coefficient_mJ_per_K2_per_mol_of_atoms": 0.65, "density_g_per_cm3": 10.14, "volume_Å3_per_atom": 16.3, "magnetic_order": "none", "dimensions_of_bonding": 3, "is_polar": false, "nearest_neighbours_Å": {"Cu–Cu": 2.6, "Pd–Cu": 2.61, "Cu–Ag": 2.64, "Ag–Ag": 2.7}, "neighbours": {"Pd": "2 Cu at 2.61 Å, 8 Ag at 2.71 to 2.85 Å and 1 Pd at 2.77 Å", "Cu": "1 Cu at 2.60 Å, 2 Pd at 2.61 Å and 8 Ag at 2.64 to 2.91 Å", "Ag1": "10 Ag (2 at 2.80, 4 at 2.95 and 4 at 3.05 Å) and 2 Pd at 2.85 Å [distorted icosahedron]", "Ag2": "8 Ag (6 at 2.70 to 2.91 and 2 at 3.34 Å), 4 Cu (2 at 2.72 and 2 at 2.85 Å) and 1 Pd at 2.79 Å", "Ag3": "2 Cu at 2.64 and 2.91 Å, 3 Pd (1 at 2.71, 1 at 2.73 and 1 at 2.81 Å) and 7 Ag at 2.87 to 3.34 Å"}, "lowest_mixture_of_other_formulas": [{"formula": "PdAg5", "space_group": "Cmmm", "share_of_atoms": 0.636, "formation_energy_eV_per_atom": -0.052, "structure_is_from": "Alexandria"}, {"formula": "PdCu3", "space_group": "P4/mmm", "share_of_atoms": 0.242, "formation_energy_eV_per_atom": -0.102, "structure_is_from": "the Materials Project"}, {"formula": "PdAg7", "space_group": "Fm-3m", "share_of_atoms": 0.121, "formation_energy_eV_per_atom": -0.039, "structure_is_from": "Alexandria"}], "energy_above_that_mixture_meV_per_atom": 103}, "notes_on_the_results": {"notes": ["No lower state came from starting with parallel spins."]}, "run_times": {"relaxation_and_ground_state": ["The learned potential PET-MAD, first guess at the structure, which DFT may not use (11 atoms): 10 s on 4 vCPUs (AMD EPYC).", "r²SCAN single point, 2 runs (11 atoms): 24 s (192 k-points, light settings) and 30 s (60 k-points, spin-polarised) on 4 vCPUs (Intel Xeon).", "r²SCAN single point, 3 runs (11 atoms): from 22 s (605 k-points) to 25 s (192 k-points, spin-polarised, light settings) on 16 vCPUs (Intel Xeon), summing to 70 s.", "r²SCAN relaxation, 2 runs (11 atoms): 9 s (245 k-points, 6 steps) and 48 s (605 k-points, 5 steps) on 16 vCPUs.", "r²SCAN single point with band energies (11 atoms, 252 k-points, bands at 352 k-points): 14 s on 16 vCPUs (AMD EPYC).", "Together these used 42 vCPU-minutes."]}}